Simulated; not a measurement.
{"series": "Guests making the same hops into vacancies of amorphous W₄N, in which only the guest changes", "guest": "Re", "host": "amorphous W₄N", "what": "One Re atom on a site of W, hopping into a vacancy of that site's element beside it. A real glass needn't diffuse by vacancies, which can close up, above all when it's warm.", "method": "Plane-wave PAW DFT in our DFT code, in neutral cells at the host's own lattice, with a Gaussian smearing of 0.1 eV and no vibrational terms. r²SCAN relaxed the atoms to about 0.025 eV/Å, and ran climbing-image elastic bands to 0.06, at the one k-point (¼, ¼, ¼) and without the program's default test that a top has only one unstable direction. Its energies are single points with a search for lower electronic states, on a shifted 2×2×2 mesh, with a smooth cutoff centred on 510 eV, and are extrapolated to no smearing. PBEsol and RPBE have the same structures, scaled to the host's volume in that functional, with no relaxation or search of their own, so a very low barrier can come out negative. They start from r²SCAN's state, or for a foreign guest from V to Ni afresh, with a moment on it.", "search": "The learned potential PET-MAD-S 1.6 tried 24 random vacancies, each with up to three of its nearest like atoms. 24 stayed open at both ends of a hop with a barrier, and each took its easiest such hop. r²SCAN ran 12 of them for the host's own atom, and these are among those that it confirmed. So they aren't a fair sample of all its sites, and probably favour that atom over a guest. A guest starts from that atom's band. The potential also relaxed three bowed paths for it, and r²SCAN ran the lowest that went another way, if that was about as low. Other neighbours' hops, and the vacancy's way back round the guest, weren't tried.", "definitions": "The substitution energy is that of exchanging a host atom for the guest, with both elements as reservoirs. It and the binding count from any lower state to which the host relaxed once its atom was put back (host_settled_by_eV). A vacancy's formation energy is against its own element too. The binding is positive where the guest makes the vacancy cheaper to form. The barrier is the path's top over its start. The activation over the host's own atom is the guest's barrier, less that atom's on the same hop and less the binding. An element's reference is its crystal, relaxed in each functional: hexagonal close-packed Re; body-centred cubic W. A rate is (kT/h) exp(−barrier/kT), with that prefactor assumed, for a guest that is already at the start. It ignores the hop back, and so is no rate of diffusion. Neighbours lie within 0.45 Å of the sum of the two covalent radii. Charges and volumes are Bader's, and are null where the program warned of unstable basins at or beside the guest, and for Be, whose charges proved erratic. Moments are Hirshfeld's, and in a host that is otherwise no magnet a small one on the cell alone may be an artefact. atoms_near lists those within 3.6 Å of the guest, by their x, y and z from it in Å. band is at the one k-point, and gives each image's distance of the guest from its start in Å, and its energy in eV. Of the other bands, an unfinished one was usually stopped as too high, so its top is no saddle, and one to no well ends under 0.05 eV below its top. band's_warnings are the program's own codes. estimated_change_at_a_relaxed_volume_eV comes from the pressures and the bulk modulus, and isn't included in any value.", "lab_check": "This sort of host hasn't been checked. In metallic glasses, changes between guests in the main method's mean activation over the host's own atom missed those in measured activation energies of diffusion by 105% of their size.", "known_errors": "Sites differ, and one guest's barriers in one host scatter by a median 60% of their mean. A missed path leaves a barrier too high. Twice as many bowed paths from another seed moved 48 barriers by a mean of 0.000 eV (0.0% of their mean size). Going from the one k-point to the mesh moved 1309 barriers of voids and vacancies by a mean of 0.05 eV (5% of their mean size), and a 3×3×3 mesh then moved 16 voids' barriers by a mean of 0.02 eV (1% of their mean size). VASP's r²SCAN, on the same structures, differed from 23 barriers by a mean of 0.005 eV (0.5% of their mean size). The test of a top's order left 13 voids' barriers unchanged, 12 of them in metallic glasses. Three more, in trial cells of nitrides, gave no comparison, as the repeat found a lower start. No larger cell was tried.", "the_host": {"cells": "3 periodic cells with no surface, chosen from four or five for a low energy and no strong Bragg peak, though so small a cell can be partly ordered or demixed. Learned potentials quenched them from the melt (NEP89, under 1 GPa, at about 200 and 600 K/ps; PET-MAD-S 1.6 at about 1000 K/ps), with springs to keep hot anions from pairing. The learned PET-MAD-S 1.6 annealed each briefly and kept whichever of 550 or more local disturbances, swaps of unlike atoms among them, lowered it, and r²SCAN relaxed it to about zero stress. Such a glass can still settle further, and a deposited film can be more porous, less pure or crystalline.", "atoms_in_a_cell": {"N": 20, "W": 80}, "in_r²SCAN_without_spin": {"density_g_cm3": 17.42, "one_cell's_rough_bulk_modulus_GPa": 300, "states_at_the_Fermi_level_per_eV_and_atom": 0.53, "mean_Bader_charges_e": {"N": -1.56, "W": 0.39}}}, "over_the_hops": {"on_W_sites": {"substitution_energy_eV": {"count": 4, "mean": {"r²SCAN": -0.21, "PBEsol": -0.14, "RPBE": -0.14}, "r²SCAN's_range": [-0.43, 0.15], "r²SCAN's_standard_error": 0.13, "methods'_agreement_beyond_0.05_eV": {"on_each_member's_sign": {"agree": 4, "disagree": 0}, "on_each_pair's_order": {"agree": 5, "disagree": 0, "too_close_to_tell": 1}}}, "binding_to_the_vacancy_eV": {"count": 3, "mean": {"r²SCAN": -0.04, "PBEsol": -0.05, "RPBE": -0.04}, "r²SCAN's_range": [-0.21, 0.08], "r²SCAN's_standard_error": 0.09, "methods'_agreement_beyond_0.05_eV": {"on_each_member's_sign": {"agree": 1, "disagree": 0, "too_close_to_tell": 2}, "on_each_pair's_order": {"agree": 2, "disagree": 0, "too_close_to_tell": 1}}}, "barrier_eV": {"count": 4, "mean": {"r²SCAN": 1.0, "PBEsol": 0.84, "RPBE": 0.93}, "r²SCAN's_range": [0.56, 1.99], "r²SCAN's_standard_error": 0.33, "methods'_agreement_beyond_0.05_eV": {"on_each_member's_sign": {"agree": 4, "disagree": 0}, "on_each_pair's_order": {"agree": 5, "disagree": 0, "too_close_to_tell": 1}}}, "activation_over_the_host's_own_atom_eV": {"count": 3, "mean": {"r²SCAN": 0.32, "PBEsol": 0.31, "RPBE": 0.29}, "r²SCAN's_range": [-0.03, 0.51], "r²SCAN's_standard_error": 0.18, "methods'_agreement_beyond_0.05_eV": {"on_each_member's_sign": {"agree": 2, "disagree": 0, "too_close_to_tell": 1}, "on_each_pair's_order": {"agree": 2, "disagree": 0, "too_close_to_tell": 1}}}}}, "hops": [{"hop": 1, "cell": 1, "between_sites_of": "W", "barrier_eV": {"r²SCAN": 1.99, "PBEsol": 1.85, "RPBE": 1.85}, "end_over_start_eV": {"r²SCAN": -0.48, "PBEsol": -0.51, "RPBE": -0.49}, "substitution_energy_eV": {"r²SCAN": -0.36, "PBEsol": -0.31, "RPBE": -0.31}, "binding_to_the_vacancy_eV": {"r²SCAN": 0.01, "PBEsol": 0.0, "RPBE": 0.0}, "activation_over_the_host's_own_atom_eV": {"r²SCAN": 0.49, "PBEsol": 0.5, "RPBE": 0.45}, "barrier_of_the_host's_own_atom_eV": {"r²SCAN": 1.49, "PBEsol": 1.36, "RPBE": 1.4}, "vacancy's_formation_energy_with_no_guest_eV": {"r²SCAN": 2.78, "PBEsol": 2.84, "RPBE": 2.61}, "log10_of_the_hop's_rate_per_s": {"100 °C": {"r²SCAN": -14.0, "PBEsol": -12.2, "RPBE": -12.1, "spread": 1.9}, "400 °C": {"r²SCAN": -1.8, "PBEsol": -0.7, "RPBE": -0.7, "spread": 1.1}}, "in_r²SCAN": {"with_no_vacancy": {"distance_from_the_site_Å": 0.0, "neighbours": {"W": {"count": 12, "shortest_Å": 2.6, "mean_Å": 2.81}}, "charge_e": -0.72, "volume_Å³": 17.1, "moment_μB": 0.0}, "at_the_start": {"neighbours": {"W": {"count": 11, "shortest_Å": 2.57, "mean_Å": 2.8}}, "charge_e": -0.68, "volume_Å³": 18.1, "moment_μB": 0.0, "atoms_near": "W -1.50 -1.44 1.50; W 2.56 0.21 0.64; W 1.39 1.59 -1.61; W -0.77 -0.10 -2.58; W -1.07 2.34 -0.79; W 0.35 0.26 2.74; W 1.85 -1.49 -1.53; W -2.76 -0.24 -0.59; W -0.75 -2.52 -1.17; W 0.96 2.54 1.21; W 1.64 -1.98 1.93"}, "at_the_top": {"neighbours": {"W": {"count": 10, "shortest_Å": 2.53, "mean_Å": 2.92}}, "charge_e": -0.42, "volume_Å³": 19.2, "moment_μB": 0.0, "atoms_near": "W -0.35 1.95 -1.57; W -0.90 -2.24 1.00; W 1.65 1.94 0.81; W -2.22 -1.00 -1.18; W 1.24 -0.48 2.37; W 1.99 0.84 -1.99; W -0.13 -0.77 -2.94; W 3.00 -0.48 0.17; W -3.07 1.55 -0.30; W -0.81 3.23 0.93"}, "moving_most_across_the_top": "the guest", "at_the_end": {"neighbours": {"W": {"count": 11, "shortest_Å": 2.59, "mean_Å": 2.78}}, "charge_e": -0.81, "volume_Å³": 18.1, "moment_μB": 0.0}, "jump_Å": 2.48, "neighbours_left_behind": 6, "other_atoms_that_moved_over_1_Å": [], "band": [[0.0, 0.0], [0.0, 0.08], [0.4, 0.68], [1.1, 1.87], [1.8, 1.03], [2.3, -0.09], [2.5, -0.44]], "moved_with_spin": false, "rise_in_the_cell's_pressure_from_start_to_top_GPa": -0.31, "estimated_change_at_a_relaxed_volume_eV": {"barrier": -0.02}}}, {"hop": 2, "cell": 1, "between_sites_of": "W", "barrier_eV": {"r²SCAN": 0.76, "PBEsol": 0.59, "RPBE": 0.66}, "end_over_start_eV": {"r²SCAN": -1.2, "PBEsol": -1.22, "RPBE": -1.24}, "substitution_energy_eV": {"r²SCAN": 0.15, "PBEsol": 0.21, "RPBE": 0.2}, "binding_to_the_vacancy_eV": {"r²SCAN": 0.08, "PBEsol": 0.04, "RPBE": 0.07}, "activation_over_the_host's_own_atom_eV": {"r²SCAN": -0.03, "PBEsol": 0.01, "RPBE": -0.05}, "barrier_of_the_host's_own_atom_eV": {"r²SCAN": 0.72, "PBEsol": 0.54, "RPBE": 0.64}, "vacancy's_formation_energy_with_no_guest_eV": {"r²SCAN": 2.78, "PBEsol": 2.98, "RPBE": 2.64}, "log10_of_the_hop's_rate_per_s": {"100 °C": {"r²SCAN": 2.6, "PBEsol": 4.9, "RPBE": 3.9, "spread": 2.3}, "400 °C": {"r²SCAN": 7.5, "PBEsol": 8.7, "RPBE": 8.2, "spread": 1.2}}, "in_r²SCAN": {"with_no_vacancy": {"distance_from_the_site_Å": 0.0, "neighbours": {"N": {"count": 2, "shortest_Å": 2.07, "mean_Å": 2.11}, "W": {"count": 12, "shortest_Å": 2.63, "mean_Å": 2.96}}, "charge_e": -0.03, "volume_Å³": 16.5, "moment_μB": 0.0}, "at_the_start": {"neighbours": {"N": {"count": 2, "shortest_Å": 2.11, "mean_Å": 2.11}, "W": {"count": 11, "shortest_Å": 2.6, "mean_Å": 2.97}}, "charge_e": 0.05, "volume_Å³": 17.6, "moment_μB": 0.0, "atoms_near": "N 0.42 -2.01 -0.46; N 1.06 0.98 -1.55; W -0.54 0.35 2.52; W -0.53 2.32 -1.22; W -1.72 -2.05 0.00; W 0.75 2.41 1.25; W 0.44 -2.21 1.73; W -2.48 0.15 -1.51; W 0.10 0.10 -3.12; W -2.34 1.85 0.95; W 2.47 -2.01 -0.30; W -0.76 -2.17 -2.41; W 2.94 0.34 -1.68"}, "at_the_top": {"neighbours": {"N": {"count": 2, "shortest_Å": 2.11, "mean_Å": 2.35}, "W": {"count": 8, "shortest_Å": 2.47, "mean_Å": 2.94}}, "charge_e": -0.06, "volume_Å³": 19.2, "moment_μB": 0.0, "atoms_near": "N 0.36 0.64 -1.98; W 0.20 2.32 0.83; W -1.37 0.06 2.18; N -0.44 -2.42 -0.79; W -1.21 1.91 -1.62; W -0.35 -2.57 1.33; W 1.64 -2.44 -0.75; W 2.21 -0.03 -2.09; W -2.48 -2.00 -0.23; W -3.18 1.41 0.49; W 0.87 -0.91 3.35"}, "moving_most_across_the_top": "the guest", "at_the_end": {"neighbours": {"W": {"count": 12, "shortest_Å": 2.64, "mean_Å": 2.92}}, "charge_e": -0.55, "volume_Å³": 19.4, "moment_μB": 0.0}, "jump_Å": 2.62, "neighbours_left_behind": 8, "other_atoms_that_moved_over_1_Å": [], "band": [[0.0, 0.0], [0.1, 0.07], [0.3, 0.07], [0.9, 0.71], [1.6, 0.06], [2.0, -0.63], [2.2, -1.02], [2.5, -0.9], [2.6, -1.23], [2.6, -1.21], [2.6, -1.24]], "moved_with_spin": false, "rise_in_the_cell's_pressure_from_start_to_top_GPa": -0.66, "estimated_change_at_a_relaxed_volume_eV": {"barrier": -0.03}}}, {"hop": 3, "cell": 2, "between_sites_of": "W", "barrier_eV": {"r²SCAN": 0.69, "PBEsol": 0.53, "RPBE": 0.66}, "end_over_start_eV": {"r²SCAN": -1.27, "PBEsol": -1.16, "RPBE": -1.13}, "substitution_energy_eV": {"r²SCAN": -0.43, "PBEsol": -0.32, "RPBE": -0.33}, "binding_to_the_vacancy_eV": {"r²SCAN": -0.21, "PBEsol": -0.19, "RPBE": -0.18}, "activation_over_the_host's_own_atom_eV": {"r²SCAN": 0.51, "PBEsol": 0.43, "RPBE": 0.47}, "barrier_of_the_host's_own_atom_eV": {"r²SCAN": 0.39, "PBEsol": 0.3, "RPBE": 0.37}, "vacancy's_formation_energy_with_no_guest_eV": {"r²SCAN": 1.91, "PBEsol": 2.06, "RPBE": 1.84}, "log10_of_the_hop's_rate_per_s": {"100 °C": {"r²SCAN": 3.5, "PBEsol": 5.7, "RPBE": 4.0, "spread": 2.2}, "400 °C": {"r²SCAN": 7.9, "PBEsol": 9.1, "RPBE": 8.2, "spread": 1.2}}, "in_r²SCAN": {"with_no_vacancy": {"distance_from_the_site_Å": 0.0, "neighbours": {"W": {"count": 12, "shortest_Å": 2.53, "mean_Å": 2.88}}, "charge_e": -0.63, "volume_Å³": 17.9, "moment_μB": 0.0}, "at_the_start": {"neighbours": {"W": {"count": 10, "shortest_Å": 2.62, "mean_Å": 2.83}}, "charge_e": -0.54, "volume_Å³": 20.0, "moment_μB": 0.0, "atoms_near": "W -0.26 -2.16 -1.45; W 1.36 2.13 0.99; W 0.84 -0.54 2.54; W -1.04 0.77 -2.42; W 1.75 1.38 -1.61; W -1.47 -2.04 1.22; W 1.38 -2.47 0.76; W -2.79 -0.79 -0.72; W 2.94 -0.16 0.51; W -0.87 2.80 -0.81; N 2.70 -1.88 -0.63"}, "at_the_top": {"neighbours": {"W": {"count": 15, "shortest_Å": 2.53, "mean_Å": 3.15}}, "charge_e": -0.39, "volume_Å³": 19.8, "moment_μB": 0.0, "atoms_near": "W 1.37 -1.07 1.84; W 1.95 1.68 0.18; W -0.99 -2.63 0.34; W 0.48 -1.92 -2.07; W -0.43 2.27 -1.70; W -2.31 -1.29 -1.59; W -0.39 3.07 0.76; W 1.05 1.64 2.70; W 2.19 0.83 -2.36; W -1.74 1.07 2.69; W -0.56 0.33 -3.34; W 3.31 -0.74 -0.40; W -2.75 2.04 0.35; W -3.18 -0.70 1.15; N -3.45 0.29 -0.63; W 1.78 -3.03 0.07"}, "moving_most_across_the_top": "the guest", "at_the_end": {"neighbours": {"W": {"count": 13, "shortest_Å": 2.56, "mean_Å": 2.89}}, "charge_e": -0.61, "volume_Å³": 17.6, "moment_μB": 0.0}, "jump_Å": 2.17, "neighbours_left_behind": 4, "other_atoms_that_moved_over_1_Å": ["W 2.2", "W 1.1", "N 1.0"], "band": [[0.0, 0.0], [0.3, 0.24], [1.1], [1.9, -0.12], [2.0, -0.56], [2.1, -1.26], [2.2, -1.39]], "moved_with_spin": false, "rise_in_the_cell's_pressure_from_start_to_top_GPa": -1.08, "estimated_change_at_a_relaxed_volume_eV": {"barrier": -0.07}}, "notes_on_the_results": {"doubts": ["At the end, a host atom lies over 1 Å from its place in the hop of the host's own atom."]}}, {"hop": 4, "cell": 3, "between_sites_of": "W", "no_binding": "Beside the vacancy the guest led to an arrangement that is lower for the host's own atom too, and that gain would count as binding.", "barrier_eV": {"r²SCAN": 0.56, "PBEsol": 0.38, "RPBE": 0.56}, "end_over_start_eV": {"r²SCAN": -0.42, "PBEsol": -0.66, "RPBE": -0.37}, "substitution_energy_eV": {"r²SCAN": -0.21, "PBEsol": -0.14, "RPBE": -0.14}, "barrier_of_the_host's_own_atom_eV": {"r²SCAN": 0.61, "PBEsol": 0.49, "RPBE": 0.56}, "vacancy's_formation_energy_with_no_guest_eV": {"r²SCAN": 2.11, "PBEsol": 2.2, "RPBE": 1.99}, "log10_of_the_hop's_rate_per_s": {"100 °C": {"r²SCAN": 5.3, "PBEsol": 7.8, "RPBE": 5.3, "spread": 2.5}, "400 °C": {"r²SCAN": 8.9, "PBEsol": 10.3, "RPBE": 9.0, "spread": 1.4}}, "in_r²SCAN": {"with_no_vacancy": {"distance_from_the_site_Å": 0.1, "neighbours": {"N": {"count": 1, "shortest_Å": 2.21, "mean_Å": 2.21}, "W": {"count": 10, "shortest_Å": 2.56, "mean_Å": 2.9}}, "charge_e": -0.48, "volume_Å³": 18.9, "moment_μB": 0.0}, "at_the_start": {"neighbours": {"N": {"count": 1, "shortest_Å": 1.93, "mean_Å": 1.93}, "W": {"count": 10, "shortest_Å": 2.65, "mean_Å": 2.99}}, "charge_e": -0.14, "volume_Å³": 20.2, "moment_μB": 0.0, "atoms_near": "N 1.44 -1.12 0.62; W -1.77 0.06 1.97; W 1.57 1.94 -1.05; W 0.23 -0.34 -2.70; W 0.10 -2.54 1.19; W 0.78 2.03 1.87; W 2.73 0.38 1.05; W 2.46 -1.03 -1.28; W -1.93 -1.59 -2.18; W -2.85 -1.76 0.26; W -1.84 2.77 1.26"}, "at_the_top": {"neighbours": {"N": {"count": 1, "shortest_Å": 2.67, "mean_Å": 2.67}, "W": {"count": 9, "shortest_Å": 2.62, "mean_Å": 2.91}}, "charge_e": -0.44, "volume_Å³": 21.8, "moment_μB": 0.0, "atoms_near": "W 2.33 -0.75 -0.94; W 0.36 -2.30 1.27; N 2.10 -1.08 1.24; W -1.67 0.26 2.06; W 0.32 -0.26 -2.66; W 1.79 2.17 -0.98; W 0.87 2.18 1.87; W -1.82 -1.49 -2.11; W -2.74 -1.64 0.37; W 2.94 0.76 1.09"}, "moving_most_across_the_top": "W, 2.6 Å from the guest", "at_the_end": {"neighbours": {"N": {"count": 1, "shortest_Å": 2.11, "mean_Å": 2.11}, "W": {"count": 11, "shortest_Å": 2.79, "mean_Å": 2.97}}, "charge_e": -0.27, "volume_Å³": 20.4, "moment_μB": 0.0}, "jump_Å": 2.02, "neighbours_left_behind": 6, "other_atoms_that_moved_over_1_Å": [], "band": [[0.0, 0.0], [0.2, 0.02], [0.3, -0.04], [0.2, 0.46], [0.6, 0.2], [1.0, 0.24], [1.8, -0.12], [2.0, -0.22], [2.0, -0.46]], "band's_warnings": ["neb_end_point"], "moved_with_spin": false, "estimated_change_at_a_relaxed_volume_eV": {"barrier": -0.03}}}], "run_times": ["r²SCAN relaxations and elastic bands in our DFT code, for a hop into a vacancy, 3 runs (99 atoms): 30 to 52 s each on one H200.", "searches for lower electronic states, and single points in r²SCAN, PBEsol and RPBE, in our DFT code, 7 runs (99 to 100 atoms): 28 to 94 s each on one H200.", "a search for paths on the learned potential PET-MAD-S 1.6, 4 runs (99 atoms): 766 to 1,137 s each on 4 vCPUs (AMD EPYC).", "r²SCAN relaxations and elastic bands in our DFT code, for a hop into a vacancy, 5 runs (99 atoms): 22 to 36 s each on one H100.", "searches for lower electronic states, and single points in r²SCAN, PBEsol and RPBE, in our DFT code, 8 runs (99 to 100 atoms): 31 to 107 s each on one H100.", "r²SCAN relaxations in our DFT code, of a guest on the host's site, 4 runs (100 atoms): 117 to 167 s each on 8 vCPUs (AMD EPYC 9755).", "r²SCAN relaxation of an element's crystal in our DFT code, 2 runs (1 to 2 atoms): 9 to 13 s each on 8 vCPUs (AMD EPYC).", "PBEsol relaxation of an element's crystal in our DFT code, 2 runs (1 to 2 atoms): 7 to 9 s each on 8 vCPUs (AMD EPYC).", "RPBE relaxation of an element's crystal in our DFT code, 2 runs (1 to 2 atoms): 8 to 10 s each on 8 vCPUs (AMD EPYC)."]}